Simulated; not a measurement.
{"material": "amorphous SiO₂/largely crystalline HfO₂ with an oxide layer of 50% La and 50% W, at 10.9×10¹⁴ cations/cm²", "family": "thinner and thicker dipole layers between amorphous silica and largely crystalline hafnia", "design": {"dopant": "W", "codopant": "La", "share": 50, "cations": 12}, "added_cations_1e14_per_cm2": {"La": 5.44, "W": 5.44}, "method": "Learned potentials made this structure. NEP89 quenched the two films, and PET-MAD relaxed them, and then, with every mass set to 25 u, melted the middle of the stack at 5000 K, held it at 3200 K for 4.5 ps, cooled it to 1400 K in 9 ps and then to 100 K, and relaxed it. r²SCAN at 500 eV (PAW, Γ point, dipole correction) then relaxed it for up to 12 steps, towards 0.12 eV/Å. Atoms tagged 0 stayed where the potentials put them, and those tagged 2 moved as one body. The undoped stacks' and crystalline oxides' values were calculated beforehand in the DFT code, with the same PAW files. A threshold shift is the vacuum step of a blank, which is the same stack with a layer of HfO₂, less this stack's. The blank's layer has as many cations as this one. What HSE06 adds to the blank is taken from a blank with eight. No cell was tested for whether bonds still join the silica to the hafnia.", "check_against_measurements": "At this dose the method failed its check. With La, Al and Y, mean shifts from the blank were 0.37 V off, where predicting no shift gives 0.29, though the three came out in the measured order. From the stack with no layer, which wasn't the check's zero, they were 0.20 V off. The measured values were interpolated or scaled from other doses, and the other elements and quantities are unchecked at this one. Measured with La alone, in other stacks: −55 mV for each 10¹⁴/cm² (Suarez-Segovia et al., IEEE Electron Device Letters), and −0.35 V from a cap of unknown dose (Sato et al., VLSI Symposium 2008). No measured shift was compared for W.", "limits": "There is no silicon channel, gate metal or fixed charge, and the layer was put at the interface by hand. The potentials have no explicit long-range electrostatics. PET-MAD's energies favour large dipoles more than r²SCAN's do, so it probably exaggerates differences between layers. The slab's free faces can set its gap. The melt's height is fixed by an assumed volume for each oxide, which the added thickness mostly repeats.", "note": "This is one small glass. Its step scatters from glass to glass by 0.6 to 1.2 V, depending on the layer, so only the mean of many is a prediction. A state's shares are as the DFT code divides it among the atoms, and another division would give other shares.", "zero_of_the_shifts": "The blank only adds HfO₂ to HfO₂, which should shift nothing, yet its vacuum step lies 0.41 ± 0.05 V from that of the stack with no layer, for an unknown cause. So the zero of these shifts is unsure by about that much, and those from the blank were mostly more negative than the measured ones.", "threshold_shift_of_all_cells_V": {"mean": -0.725, "standard_error": 0.071, "cells": 125, "mean_from_the_stack_with_no_layer": -0.318}, "r2SCAN": {"vacuum_step_hafnia_less_silica_eV": -1.557, "slab_gap_eV": 3.086, "highest_filled_state_shares": {"Si": 0.02, "O": 0.93, "Hf": 0.0, "La": 0.04, "W": 0.0}, "lowest_empty_state_shares": {"Si": 0.0, "O": 0.38, "Hf": 0.08, "La": 0.02, "W": 0.52}, "threshold_shift_V": -0.204, "largest_force_left_eV_per_angstrom": 0.642, "dopants": {"La": {"effective_coordination_number": 5.8, "oxygen_bond_angstrom": 2.456, "share_of_its_oxygens_on_Si": 0.28, "share_of_its_oxygens_on_Hf": 0.28}, "W": {"effective_coordination_number": 4.56, "oxygen_bond_angstrom": 1.838, "share_of_its_oxygens_on_Si": 0.04, "share_of_its_oxygens_on_Hf": 0.44}}, "Si_O_Si_bridges": 44, "oxygens_on_one_Si": 8, "O_O_bonds": 0}, "structure_from_the_learned_potentials": {"cell_angstrom": [10.5, 10.5, 32.0], "elements": "Si O O Si O O O O O O O O O O Si O O O O Si O Si O Si O O O Si O O Si O Si Si O O O O O Si O O Si Si Si Si Si O O O O O O Si Si O O O Si Si Si Si O O O O O O Si Si O O O O Hf O O Hf Hf O O Hf O O O O O Hf Hf O O Hf Hf O O Hf O O O O O Hf O O O Hf Hf Hf O O Hf O O O Hf O O O O O O O O Hf O Hf Hf Hf Hf O O O O O O O O Hf Hf Hf Hf O O O O O O O La La O O O La La W O O O O O O W La O O O W O La W O O O W O O O W O O O O", "tags": "100111110011010010000000101011011001100100010100000110010011110011111001221221222221111112221121211121212221121212221122112211212111221212221111111111111111111111111111111111111111111", "positions_angstrom": [[5.517, 5.265, 9.971], [6.033, 1.217, 6.353], [3.886, 8.082, 8.669], [5.529, 8.521, 14.422], [1.091, 1.276, 12.078], [0.798, 6.549, 11.864], [10.21, 0.42, 9.887], [7.027, 4.878, 10.436], [4.447, 2.524, 8.079], [1.002, 2.716, 5.316], [4.383, 8.017, 15.475], [6.61, 0.083, 12.216], [8.086, 0.843, 8.038], [1.358, 7.865, 9.698], [3.244, 1.565, 8.609], [6.092, 9.52, 7.885], [3.525, 2.633, 12.554], [9.304, 9.105, 8.087], [6.905, 5.936, 6.081], [1.547, 9.244, 5.92], [5.449, 5.414, 8.332], [9.769, 4.477, 8.548], [0.288, 3.91, 7.448], [2.596, 6.413, 6.043], [5.189, 8.24, 12.876], [10.462, 9.365, 5.64], [8.007, 9.643, 10.236], [6.982, 0.121, 7.055], [1.822, 4.208, 11.268], [4.428, 4.18, 10.542], [2.14, 1.703, 5.931], [9.608, 4.512, 11.734], [4.645, 8.022, 11.394], [4.805, 9.402, 8.856], [7.857, 9.764, 5.987], [8.931, 3.433, 9.512], [5.791, 10.065, 14.811], [8.753, 5.523, 7.858], [1.642, 5.239, 5.445], [3.164, 3.306, 11.132], [5.622, 3.816, 6.18], [9.032, 7.354, 6.024], [8.516, 5.862, 6.294], [7.917, 9.772, 11.861], [4.952, 2.414, 6.529], [0.081, 0.168, 11.474], [9.152, 8.893, 6.452], [4.192, 6.049, 6.023], [2.104, 0.169, 5.379], [2.278, 7.878, 5.338], [9.487, 4.816, 5.433], [2.878, 2.079, 10.075], [0.749, 9.223, 11.778], [5.515, 5.344, 6.696], [2.284, 7.912, 8.42], [5.093, 9.288, 10.449], [2.138, 6.531, 7.598], [2.01, 1.713, 7.567], [8.914, 10.318, 9.077], [1.491, 7.892, 11.294], [0.51, 5.135, 11.124], [8.227, 3.892, 10.952], [3.814, 0.082, 8.447], [1.738, 9.137, 7.523], [0.197, 5.339, 9.563], [9.204, 0.189, 12.327], [5.194, 6.668, 10.712], [5.122, 2.167, 15.655], [8.277, 7.612, 14.047], [0.465, 4.179, 5.858], [3.65, 2.209, 5.581], [6.916, 0.863, 17.413], [7.32, 10.178, 26.618], [2.073, 3.167, 26.635], [10.369, 0.01, 20.621], [2.073, 10.172, 26.623], [4.516, 6.664, 26.684], [1.814, 8.503, 22.483], [5.945, 3.167, 25.144], [9.76, 3.171, 26.681], [7.32, 3.175, 26.611], [0.7, 10.173, 25.151], [9.762, 6.674, 26.675], [9.11, 5.609, 21.818], [3.048, 8.805, 18.073], [8.341, 2.692, 18.368], [6.206, 6.607, 22.974], [7.336, 5.01, 22.584], [2.335, 4.829, 22.575], [2.072, 6.674, 26.634], [4.516, 3.162, 26.679], [0.702, 3.174, 25.16], [4.816, 3.351, 21.267], [1.538, 4.074, 17.62], [10.085, 4.922, 24.866], [10.096, 3.665, 21.554], [2.109, 8.42, 24.671], [6.848, 6.155, 18.047], [6.167, 10.378, 23.001], [6.049, 3.238, 22.97], [7.357, 8.422, 24.666], [7.457, 4.476, 18.955], [10.083, 8.423, 24.86], [1.066, 4.992, 20.993], [2.112, 4.925, 24.678], [8.615, 8.422, 26.248], [3.364, 1.415, 26.257], [2.658, 1.048, 22.642], [7.181, 8.73, 17.346], [7.358, 4.93, 24.662], [7.294, 1.464, 22.53], [4.516, 10.165, 26.682], [8.633, 0.449, 21.426], [9.762, 10.172, 26.674], [8.612, 1.422, 26.245], [7.356, 1.423, 24.66], [2.466, 2.1, 15.616], [6.591, 1.985, 20.645], [10.084, 1.426, 24.861], [4.829, 1.416, 24.86], [6.564, 4.647, 20.705], [1.364, 6.9, 19.08], [4.834, 4.918, 24.869], [3.364, 8.414, 26.257], [1.284, 6.652, 23.02], [10.282, 6.533, 20.343], [8.612, 4.922, 26.249], [7.614, 0.856, 19.322], [5.946, 10.168, 25.149], [8.517, 3.162, 22.617], [1.594, 1.526, 18.406], [0.252, 8.488, 21.026], [2.108, 1.427, 24.672], [4.832, 8.416, 24.866], [9.53, 4.735, 19.305], [7.322, 6.674, 26.628], [6.745, 7.463, 14.747], [0.703, 6.673, 25.157], [5.951, 6.668, 25.154], [3.368, 4.916, 26.262], [10.486, 2.943, 18.265], [8.528, 7.377, 19.644], [0.871, 10.303, 22.931], [3.81, 6.073, 18.112], [3.261, 4.781, 15.468], [5.241, 7.676, 19.524], [3.45, 9.739, 22.784], [3.076, 7.866, 20.949], [3.884, 10.402, 16.15], [9.159, 3.972, 14.24], [3.972, 5.152, 21.56], [7.772, 1.852, 15.115], [10.324, 2.183, 20.281], [5.358, 8.551, 21.92], [5.234, 5.859, 16.198], [6.632, 2.52, 16.484], [8.758, 6.111, 13.941], [1.872, 0.546, 20.737], [10.219, 2.552, 16.383], [3.523, 3.196, 19.545], [7.136, 4.201, 15.817], [4.113, 1.289, 21.098], [1.869, 1.464, 13.819], [5.726, 1.693, 13.22], [3.359, 0.419, 13.884], [9.449, 0.039, 18.846], [0.462, 5.115, 15.402], [6.968, 7.946, 18.86], [7.632, 2.994, 12.142], [9.122, 0.089, 15.974], [3.114, 7.384, 19.078], [6.858, 9.537, 19.916], [3.051, 7.939, 11.635], [9.073, 8.672, 14.973], [1.725, 3.943, 15.799], [1.097, 3.204, 13.976], [5.953, 3.516, 17.958], [3.357, 2.997, 22.684], [3.095, 1.471, 19.436], [0.688, 0.41, 14.595], [4.281, 0.716, 18.386], [0.877, 3.221, 22.982], [8.037, 8.321, 12.575]]}, "structure_after_r2SCAN": {"cell_angstrom": [10.5, 10.5, 32.0], "elements": "Si O O Si O O O O O O O O O O Si O O O O Si O Si O Si O O O Si O O Si O Si Si O O O O O Si O O Si Si Si Si Si O O O O O O Si Si O O O Si Si Si Si O O O O O O Si Si O O O O Hf O O Hf Hf O O Hf O O O O O Hf Hf O O Hf Hf O O Hf O O O O O Hf O O O Hf Hf Hf O O Hf O O O Hf O O O O O O O O Hf O Hf Hf Hf Hf O O O O O O O O Hf Hf Hf Hf O O O O O O O La La O O O La La W O O O O O O W La O O O W O La W O O O W O O O W O O O O", "tags": "100111110011010010000000101011011001100100010100000110010011110011111001221221222221111112221121211121212221121212221122112211212111221212221111111111111111111111111111111111111111111", "positions_angstrom": [[5.533, 5.334, 9.968], [6.033, 1.217, 6.353], [3.886, 8.082, 8.669], [5.568, 8.776, 14.422], [1.131, 1.37, 12.068], [0.819, 6.622, 11.856], [10.261, 0.445, 9.856], [7.052, 4.959, 10.414], [4.447, 2.524, 8.079], [1.002, 2.716, 5.316], [4.436, 8.309, 15.498], [6.633, 0.276, 12.164], [8.086, 0.843, 8.038], [1.392, 7.911, 9.721], [3.244, 1.565, 8.609], [6.092, 9.52, 7.885], [3.516, 2.769, 12.538], [9.304, 9.105, 8.087], [6.905, 5.936, 6.081], [1.547, 9.244, 5.92], [5.449, 5.414, 8.332], [9.769, 4.477, 8.548], [0.288, 3.91, 7.448], [2.596, 6.413, 6.043], [5.228, 8.399, 12.894], [10.462, 9.365, 5.64], [8.031, 9.717, 10.237], [6.982, 0.121, 7.055], [1.823, 4.289, 11.194], [4.442, 4.242, 10.522], [2.14, 1.703, 5.931], [9.616, 4.645, 11.702], [4.68, 8.09, 11.424], [4.805, 9.402, 8.856], [7.857, 9.764, 5.987], [8.951, 3.446, 9.535], [5.857, 10.325, 14.793], [8.753, 5.523, 7.858], [1.642, 5.239, 5.445], [3.162, 3.381, 11.084], [5.622, 3.816, 6.18], [9.032, 7.354, 6.024], [8.516, 5.862, 6.294], [7.934, 9.937, 11.846], [4.952, 2.414, 6.529], [0.128, 0.25, 11.452], [9.152, 8.893, 6.452], [4.192, 6.049, 6.023], [2.104, 0.169, 5.379], [2.278, 7.878, 5.338], [9.487, 4.816, 5.433], [2.887, 2.119, 10.07], [0.805, 9.316, 11.79], [5.515, 5.344, 6.696], [2.284, 7.912, 8.42], [5.109, 9.327, 10.444], [2.138, 6.531, 7.598], [2.01, 1.713, 7.567], [8.946, 10.341, 9.063], [1.531, 7.971, 11.314], [0.53, 5.238, 11.07], [8.241, 3.976, 10.938], [3.814, 0.082, 8.447], [1.738, 9.137, 7.523], [0.186, 5.403, 9.519], [9.246, 0.33, 12.288], [5.227, 6.724, 10.75], [5.208, 2.372, 15.784], [8.326, 7.862, 14.082], [0.465, 4.179, 5.858], [3.65, 2.209, 5.581], [7.367, 1.527, 17.486], [7.7, 10.928, 26.65], [2.452, 3.917, 26.667], [10.776, 0.679, 20.754], [2.452, 10.922, 26.655], [4.895, 7.414, 26.716], [2.203, 9.23, 22.496], [6.324, 3.917, 25.175], [10.139, 3.921, 26.713], [7.699, 3.924, 26.643], [1.079, 10.922, 25.183], [10.141, 7.424, 26.707], [9.417, 6.386, 21.887], [3.466, 9.204, 18.139], [8.786, 3.22, 18.885], [6.539, 7.314, 23.001], [7.681, 5.718, 22.598], [2.656, 5.537, 22.592], [2.451, 7.424, 26.665], [4.895, 3.912, 26.711], [1.081, 3.923, 25.192], [5.114, 4.018, 21.233], [1.692, 4.253, 17.552], [10.464, 5.672, 24.898], [10.459, 4.328, 21.48], [2.488, 9.17, 24.703], [7.202, 6.713, 18.055], [6.549, 11.111, 23.047], [6.367, 3.962, 22.987], [7.736, 9.171, 24.698], [7.866, 5.051, 19.03], [10.462, 9.173, 24.892], [1.379, 5.718, 21.063], [2.491, 5.674, 24.71], [8.994, 9.172, 26.28], [3.744, 2.164, 26.288], [3.018, 1.734, 22.677], [7.33, 9.341, 17.334], [7.738, 5.68, 24.694], [7.623, 2.22, 22.565], [4.894, 10.914, 26.714], [8.996, 1.207, 21.461], [10.141, 10.922, 26.706], [8.991, 2.172, 26.277], [7.734, 2.173, 24.692], [2.572, 2.331, 15.557], [6.837, 2.583, 20.694], [10.463, 2.175, 24.893], [5.208, 2.165, 24.892], [6.898, 5.29, 20.715], [1.743, 7.488, 19.197], [5.213, 5.668, 24.9], [3.743, 9.164, 26.289], [1.675, 7.396, 23.057], [10.58, 7.239, 20.413], [8.991, 5.672, 26.28], [7.939, 1.447, 19.468], [6.325, 10.918, 25.181], [8.864, 3.896, 22.566], [2.056, 1.782, 18.399], [0.584, 9.168, 21.108], [2.488, 2.177, 24.704], [5.211, 9.166, 24.898], [9.831, 5.393, 19.456], [7.701, 7.423, 26.659], [6.803, 7.753, 14.811], [1.082, 7.423, 25.188], [6.33, 7.418, 25.186], [3.746, 5.665, 26.294], [10.774, 2.995, 18.279], [8.975, 8.065, 19.465], [1.225, 11.051, 22.966], [4.144, 6.5, 18.28], [3.376, 5.066, 15.442], [5.64, 8.184, 19.625], [3.828, 10.458, 22.893], [3.488, 8.516, 21.053], [3.97, 10.687, 16.228], [9.221, 4.231, 14.144], [4.227, 5.812, 21.418], [7.837, 2.151, 15.011], [11.016, 2.773, 20.449], [5.756, 9.271, 21.963], [5.377, 6.183, 16.259], [6.775, 2.906, 16.357], [8.798, 6.359, 13.977], [2.339, 0.935, 20.783], [10.268, 2.637, 16.457], [3.978, 3.638, 19.454], [6.966, 4.483, 15.403], [4.464, 1.916, 21.179], [1.935, 1.628, 13.782], [5.747, 1.873, 13.226], [3.421, 0.588, 13.91], [9.914, 0.8, 18.94], [0.551, 5.292, 15.365], [7.294, 8.496, 18.84], [7.673, 3.121, 12.163], [9.192, 0.36, 15.929], [3.502, 7.852, 19.229], [7.284, 10.064, 19.978], [3.087, 7.983, 11.672], [9.171, 8.898, 14.976], [1.871, 4.17, 15.732], [1.146, 3.364, 13.968], [6.506, 4.052, 17.817], [3.675, 3.707, 22.673], [3.526, 1.897, 19.479], [0.764, 0.6, 14.617], [4.719, 1.039, 18.519], [1.178, 4.033, 23.037], [8.039, 8.51, 12.601]]}, "run_times": ["melt and quench of 2 cells with the learned potential PET-MAD, 64 runs (183 atoms): 2,870 to 6,989 s each on 4 vCPUs (AMD EPYC, Intel Xeon).", "r²SCAN relaxation, 127 runs (183 atoms): 169 to 1,057 s each on 16 vCPUs (AMD EPYC, Intel Xeon).", "HSE06 single point, 3 runs (183 atoms): 567 to 1,254 s each on 16 vCPUs (AMD EPYC, Intel Xeon)."]}